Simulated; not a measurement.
{"formula": "YSc5Pd6", "space_group": "Cmmm", "property": "optical response and colour of a metal", "method": {"name": "r²SCAN", "program": "dft", "known_error": "In our tests on 21 metals, its reflectance near 633 nm missed the measured one by 4 percentage points in the median, but by 19 to 28 in copper, TiN and AuAl₂, and in an earlier test by 38 in VN."}, "notes": ["The spectrum is that of independent particles, without local fields or spin–orbit coupling. The free electrons' damping isn't calculated, but taken as 0.1 eV. The transitions between bands are smeared by 0.1 eV, and their lifetimes, which would smooth peaks and dips, are left out.", "A reflectance is a flat surface's at normal incidence, and the colour is that of its mirror reflection in daylight. They and ε are means over polarisations. The film is free-standing and has that mean ε, and the sunlight is AM1.5G. The sphere is far smaller than the wavelength, and a value for a range is a mean over photon energy. The dip is the lowest clear local minimum from 390 to 750 nm, and its place is only rough.", "The lowest plasmon is taken as the first energy at which ε₁ rises through zero with an ε₂ under 2, or under 5 if that zero is sharp. The strongest peak of energy loss can lie far higher. Over 8 eV ε₁ often grazes zero, so the plasmon can be many eV wide, and another zero could have counted. Its energy hasn't been tested against measurement."], "values": {"unscreened_plasma_energy_of_free_electrons_eV": 5.98, "least_unscreened_plasma_energy_over_polarisations_eV": 5.85, "polarisation_of_plasmon_and_onset": "none, as they are those of the mean ε", "lowest_plasmon_eV": 10.8, "interband_onset_eV": null, "reflectance_percent": {"450 nm": 26, "550 nm": 41, "633 nm": 60, "650 nm": 63}, "permittivity_at_633_nm": {"ε1": -5.5, "ε2": 5.9}, "dip_in_reflectance": {"wavelength_nm": 420, "reflectance_percent": 21}, "interband_ε2": {"0.5 eV": 12, "0.75 eV": 6.9, "1 eV": 14, "1.25 eV": 15, "1.5 eV": 8.2, "2 eV": 5.3, "3 eV": 4.3, "5 eV": 13}, "plasmonic_quality_−ε1/ε2_at_633_nm": 0.93, "colour_CIELAB": {"L*": 72, "a*": 8, "b*": 24, "C*": 25}, "sunlight_absorbed_by_an_opaque_piece_percent": 38, "daylight_through_a_10_nm_film_percent": 57, "width_of_hyperbolic_range_eV": 0.0, "absorption_of_a_small_sphere_in_water_um2_per_um3": {"400 to 700 nm": 32, "700 to 1350 nm": 6.3}, "mean_interband_ε2_from_800_to_2500_nm": 11}, "structure": {"cell": {"a": 4.709, "b": 14.175, "c": 6.642}, "sites": [["Y", "2a", 0, 0, 0], ["Sc", "2d", 0, 0, 0.5], ["Sc", "4i", 0, 0.3308, 0], ["Sc", "4j", 0, 0.3338, 0.5], ["Pd", "4l", 0, 0.5, 0.2649], ["Pd", "8n", 0, 0.1721, 0.2554]], "relaxed_in": "r²SCAN", "starting_structure": "a calculated one from the Alexandria database"}, "ground_state": {"method": "r²SCAN", "program": "dft", "energy_above_hull_meV_per_atom": 18, "magnetic_order": "none"}, "notes_on_the_results": {"notes": ["The free electrons' plasma energy is 5.98 eV (6.1 along a, 5.8 along b and 6.0 along c). The mean ε₁ first rises through zero at 2.51 eV, but with an ε₂ of 5.0 that is too damped to count as a plasmon. The lowest zero that is sharp, or has little loss, is the plasmon at 10.80 eV.", "Up to 8 eV, the mean ε₂ of the transitions between bands has local peaks of 16 at 1.2 eV and 16 at 4.7 eV. It is already over 1 at 0.3 eV, the lowest energy that is looked at, so no onset is given. A clear window, in which it stays under 1 just above the plasmon, is looked for only where the plasmon lies under 5 eV.", "At 633 nm, depending on the polarisation, it reflects 59% along a, 60% along b and 61% along c, a contrast of 2 points.", "Between 0.5 and 5 eV, a small sphere of it in water absorbs with its most prominent peak at 2.16 eV, where its cross-section for each volume is 42 μm² per μm³ and ε is −2.9 + 5.2i. The sphere's plasmon needs ε₁ near −3.5 and a small ε₂."]}, "run_times": {"this_property": ["r²SCAN single point with independent-particle optics (12 atoms, 270 k-points, 135-point k-mesh for the optics, 216 bands, k·p interpolation between the k-points): 5.4 min on 4 vCPUs (Intel Xeon)."]}}